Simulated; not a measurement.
{"kind": "a ferroelectric domain wall in a random alloy", "material": "Hf₀.₇₅₀Ti₀.₂₅₀O₂", "phase": "the polar orthorhombic phase (Pca2₁), with its long axis a, its polar and spacer layers of oxygen stacked along b, and its polar axis c. Its non-polar parent is taken as the cubic fluorite", "condition": "on its own relaxed lattice", "wall": "180° wall on (010), with the tetragonal pattern kept and the polar layers in register", "domains": "B is A under the operation (−a,b,−c) about a cation's site of the cubic fluorite. The tetragonal pattern is the oxygen columns' alternating shift along a.", "route": "As the wall moves, each oxygen stays within its own tetrahedron of cations.", "method": "Plane-wave PAW DFT at 0 K, with no applied field and no zero-point energy, in the DFT code, whose builds are named with the runs below. The main method is r²SCAN+rVV10, on whose forces the structures were relaxed. The periodic cell has 216 sites and two walls, and is 43 Å long. It holds one random arrangement (number 1), with the guests spread evenly over the planes, and its lattice is the single domain's, relaxed in the host's shape. The wall's energy is the mean of four walls, from two cells in which the domains have changed places, so that the alloy's local preference for either domain cancels. One wall was then put at four places, 4.8 Å apart, which climbing elastic bands join. The learned potential PET-MAD proposed starts and steps. It relaxed 6 shaken copies of each single domain, 11 of each place of the wall and several starting paths for each band, and DFT tried the lowest. A copy of a single domain in which a row had reversed wasn't counted, though in a rich alloy one can be lower. The values in r²SCAN, PBEsol, LDA and HSE06 are single points on the main method's structures, stretched as each one's lattice of the pure host is, which tend to agree better than separate relaxations would. At this wall the LDA can favour the form halfway through a step, where it usually has no point. So its barriers, which count from a band's ends, can lie far under its highest climbs, as they did by 21 to 69% in three alloys that are rich in Zr. In a rich alloy the pure host's stretch leaves the other methods under stress. The DFT code's energies are on a shifted 2×2×1 k-mesh, at a cutoff of 540 eV (510 in HSE06). Its search for lower electronic states was on for each of those points, which were closed shells, without spin.", "no_result": "Even the single domains lost their polarisation, and ended as the Pbcn structure, in which every cation has six neighbours. DFT began from PET-MAD's relaxed structures, so it wasn't tested whether it would have kept the polar phase by itself. But these cells have no ferroelectric wall.", "run_times": ["r²SCAN+rVV10 relaxation of the unit cell, with starts or steps proposed by the learned potential PET-MAD, and its Berry phases (12 atoms): 73 s on 8 vCPUs (AMD EPYC).", "r²SCAN+rVV10 relaxations and elastic bands of a clean wall in the DFT code, with starts or steps proposed by the learned potential PET-MAD (108 atoms): 2,751 s on 8 vCPUs (AMD EPYC).", "r²SCAN+rVV10 single points, with a search for lower electronic states (108 atoms): 905 s on 8 vCPUs (AMD EPYC).", "r²SCAN+rVV10 relaxations of the alloy's two single domains, in the DFT code, with starts or steps proposed by the learned potential PET-MAD (216 atoms): 1,158 s on 16 vCPUs (AMD EPYC).", "r²SCAN+rVV10 relaxations of the alloy with the wall at one place, in the DFT code, with starts or steps proposed by the learned potential PET-MAD, 5 runs (216 atoms): 264 to 659 s each on 16 vCPUs (AMD EPYC, Intel Xeon).", "r²SCAN+rVV10 elastic bands of one step of the wall, in the DFT code, with starts or steps proposed by the learned potential PET-MAD, 3 runs (216 atoms): 2,837 to 4,741 s each on 16 vCPUs (AMD EPYC, Intel Xeon).", "r²SCAN+rVV10 single points, with a search for lower electronic states (216 atoms): 3,886 s on 16 vCPUs (AMD EPYC).", "r²SCAN relaxation of the unit cell, with starts or steps proposed by the learned potential PET-MAD, and its Berry phases (12 atoms): 61 s on 8 vCPUs (AMD EPYC).", "r²SCAN single points, with a search for lower electronic states (216 atoms): 3,523 s on 16 vCPUs (AMD EPYC).", "PBEsol relaxation of the unit cell, with starts or steps proposed by the learned potential PET-MAD, and its Berry phases (12 atoms): 63 s on 8 vCPUs (AMD EPYC).", "PBEsol single points, with a search for lower electronic states (216 atoms): 869 s on 16 vCPUs (AMD EPYC).", "LDA relaxation of the unit cell, with starts or steps proposed by the learned potential PET-MAD, and its Berry phases (12 atoms): 55 s on 8 vCPUs (AMD EPYC).", "LDA single points, with a search for lower electronic states (216 atoms): 1,274 s on 16 vCPUs (Intel Xeon).", "HSE06 relaxation of the unit cell, with starts or steps proposed by the learned potential PET-MAD (12 atoms): 63 s on 8 vCPUs (AMD EPYC).", "HSE06 single points, with a search for lower electronic states (216 atoms): 321 s on one H100."]}